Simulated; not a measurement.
{"formula": "Nb4AlGeC2", "space_group": "P-6m2", "property": "relaxed structure and formation energy", "method": {"name": "r²SCAN", "program": "dft", "known_error": "On alloys and other crystals with few anions or none in our tests, it missed measured formation enthalpies by 0.05 eV per atom and volumes by 1.5% on average. Its competing phases and elements may have used any of our builds. Put on one zero, their energies agreed within 0.13 meV per atom in nine of ten, but about one magnetic run in fifty ended in another state."}, "notes": ["A learned potential took the relaxation's first steps, and DFT finished it. No distortion of lower symmetry was looked for, except any that an order of spins or orbitals brings, so the crystal may be unstable against one.", "The hull is built from a list of measured and predicted phases of these elements, in the same method. Most of those were relaxed by a learned potential and then loosely by DFT, which in a few left the potential's cell as it was.", "In our tests the cohesive energies of 22 transition metals missed by 0.4 eV per atom on average, and a compound carries its elements' errors in proportion.", "The states at the Fermi level are averaged over about 0.1 eV.", "A label such as Nb1 counts that element's sites, in the structure's order.", "Our list of phases has no other structure of this formula, so none was compared."], "structure": {"cell": {"a": 3.179, "c": 13.22}, "sites": [["Nb", "2g", 0, 0, 0.3489], ["Nb", "2h", "1/3", "2/3", 0.1663], ["Al", "1a", 0, 0, 0], ["Ge", "1d", "1/3", "2/3", 0.5], ["C", "2i", "2/3", "1/3", 0.2568]], "relaxed_in": "r²SCAN", "before_relaxation": {"source": "a calculated one from the Open Quantum Materials Database", "space_group": "P-6m2", "cell": {"a": 3.189, "c": 13.317}, "sites": [["Nb", "2g", 0, 0, 0.3468], ["Nb", "2h", "1/3", "2/3", 0.1648], ["Al", "1a", 0, 0, 0], ["Ge", "1d", "1/3", "2/3", 0.5], ["C", "2i", "2/3", "1/3", 0.2549]]}}, "values": {"formation_energy_eV_per_atom": -0.583, "energy_above_hull_meV_per_atom": 46, "cohesive_energy_eV_per_atom": 6.64, "band_gap_eV": 0.0, "states_at_fermi_level_per_eV_per_atom": 0.3, "unenhanced_sommerfeld_coefficient_mJ_per_K2_per_mol_of_atoms": 0.72, "density_g_per_cm3": 7.11, "volume_Å3_per_atom": 14.46, "magnetic_order": "none", "dimensions_of_bonding": 3, "is_polar": false, "nearest_neighbours_Å": {"Nb–C": 2.19, "Nb–Ge": 2.71, "Nb–Al": 2.86}, "neighbours": {"Nb1": "3 C at 2.20 Å, 3 Ge at 2.71 Å and 9 Nb (3 at 3.03 and 6 at 3.18 Å)", "Nb2": "3 C at 2.19 Å, 3 Al at 2.86 Å and 9 Nb (3 at 3.03 and 6 at 3.18 Å)", "Al": "6 Nb at 2.86 Å and 6 Al at 3.18 Å [anticuboctahedron]", "Ge": "6 Nb at 2.71 Å [distorted trigonal prism]", "C": "6 Nb (3 at 2.19 and 3 at 2.20 Å) [CNb₆ octahedron]"}, "shortest_distances_of_other_pairs_Å": {"Ge–Ge": 3.18}, "lowest_mixture_of_other_formulas": [{"formula": "Nb6C5", "space_group": "P3_112", "share_of_atoms": 0.458, "formation_energy_eV_per_atom": -0.702, "structure_is_by_analogy": true}, {"formula": "Nb5Ge3C", "space_group": "P6_3/mcm", "share_of_atoms": 0.375, "formation_energy_eV_per_atom": -0.606, "structure_is_from": "OQMD"}, {"formula": "NbAl3", "space_group": "I4/mmm", "share_of_atoms": 0.167, "formation_energy_eV_per_atom": -0.481, "structure_is_from": "the Materials Project"}], "energy_above_that_mixture_meV_per_atom": 46}, "notes_on_the_results": {"notes": ["Through its 3 C, each Nb shares edges with 3 Nb, and corners with 9 Nb (Nb–C–Nb 92 to 180°). That count leaves out Al and Ge.", "The formation energy is relative to bcc Nb, fcc Al, diamond Ge and graphite.", "No lower state came from starting with parallel spins."]}, "run_times": {"relaxation_and_ground_state": ["The learned potential PET-MAD, first guess at the structure, which DFT may not use (8 atoms): 13 s on 4 vCPUs (AMD EPYC).", "r²SCAN single point, 5 runs (8 atoms): from 8 s (363 k-points, light settings) to 18 s (1,024 k-points) on 4 vCPUs (AMD EPYC), summing to 59 s.", "r²SCAN relaxation (8 atoms, 432 k-points, 5 steps): 16 s on 4 vCPUs (AMD EPYC).", "r²SCAN relaxation (8 atoms, 1,024 k-points, 4 steps): 11 s on 16 vCPUs (AMD EPYC).", "r²SCAN single point with band energies (8 atoms, 432 k-points, bands at 164 k-points): 15 s on 4 vCPUs (AMD EPYC).", "Together these used 9.8 vCPU-minutes."]}}